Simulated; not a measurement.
{"material": "amorphous La₂Si₂O₇ on SiGe", "family": "amorphous insulators on silicon, germanium and other cubic channels", "design": {"channel": "SiGe", "host": "Si", "guest": "La", "share": 0.5, "nitrogen": 0}, "what": "one cell of amorphous La₂Si₂O₇", "formula": "La18O63Si18", "method": "Quenched from the melt with the learned potential PET-MAD, which also gave the vibrations, and relaxed with its cell in r²SCAN (our DFT code). The gap with vibrations is from one snapshot, so its difference from the gap at rest is noisy. A gap is at Γ. It passes over one filled level for every 20 anions, and up to as many empty ones that are spread over fewer than ten atoms. The optical permittivity is from r²SCAN in VASP.", "check_against_measurements": {"summary": "This method failed its check, against internal photoemission from one group on 12 channels and photoemission from seven groups on silicon. Between channels, a change in the insulator's conduction edge over the channel's valence edge was 0.68 eV off (root mean square), where 0.5 was allowed and predicting no change gives 0.70. A change of insulator was 0.69 eV off for electrons, against 0.64, and 0.87 for holes, against 0.92. Without silica, both were about twice as far off as predicting no change. Against internal photoemission, the conduction edges of insulators other than silica lay 0.5 eV too low on silicon, on average, and 0.5 eV too high on germanium. Barriers for holes were 0.7 eV too high on average, and Al₂O₃'s and HfO₂'s on silicon 0.9 to 2.3 eV too high. Nine of the alloy channels weren't compared, SiGe among them. The channel's gap, which the barrier for electrons subtracts, is unchecked, as are the density, the permittivity and the bonds.", "properties": {}}, "caveats": ["By our own rule, a cell is partly crystallised if its cations' strongest Bragg peak is over half a perfect crystal's. Glassy ones have 0.15 to 0.4 of it, and some lie between.", "The hybrid's gaps of these glasses can miss those of real films by about 2 eV either way. Silica's is 9.9 eV against a measured 8.9 (Afanas'ev and Stesmans, 2000)."], "quench_ps": 13.8, "partly_crystallised": false, "density_g_cm3": 4.399, "optical_permittivity_zz": 3.083, "gap_ev": {"r2scan": 4.722, "hse06": 5.649, "dielectric_dependent_pbe0": 7.061, "dielectric_dependent_pbe0_with_vibrations": 6.791}, "cations": {"La": {"anions_around": 7.167, "median_bond_angstrom": 2.536}, "Si": {"anions_around": 4.0, "median_bond_angstrom": 1.632}}, "largest_force_left_ev_angstrom": 0.045, "structure_from_learned_potential": {"lattice_angstrom": [[11.488, 0.0, 0.0], [0.0, 11.488, 0.0], [0.0, 0.0, 11.488]], "sites_fractional": [["O", 0.4799, 0.7669, 0.2128], ["La", 0.3561, 0.9084, 0.817], ["La", 0.1912, 0.856, 0.0872], ["O", 0.9456, 0.1934, 0.5561], ["O", 0.4798, 0.5971, 0.5184], ["O", 0.6299, 0.2691, 0.0454], ["O", 0.3233, 0.3133, 0.8175], ["La", 0.8094, 0.7376, 0.7175], ["O", 0.6881, 0.5102, 0.4131], ["O", 0.6138, 0.3631, 0.7605], ["Si", 0.7966, 0.9553, 0.4197], ["O", 0.1534, 0.9281, 0.8888], ["O", 0.0688, 0.602, 0.2824], ["O", 0.2677, 0.4992, 0.3099], ["O", 0.6549, 0.7474, 0.5703], ["La", 0.0627, 0.8671, 0.5261], ["O", 0.7975, 0.7628, 0.9471], ["O", 0.3039, 0.4997, 0.9633], ["Si", 0.7174, 0.8892, 0.936], ["O", 0.4699, 0.1628, 0.1779], ["O", 0.3192, 0.0014, 0.1554], ["La", 0.1054, 0.4162, 0.4086], ["O", 0.3376, 0.1533, 0.9881], ["O", 0.0178, 0.0439, 0.0766], ["Si", 0.8275, 0.6753, 0.0575], ["O", 0.7026, 0.0519, 0.4658], ["O", 0.8567, 0.5817, 0.5664], ["O", 0.4011, 0.967, 0.621], ["Si", 0.6056, 0.2074, 0.1656], ["Si", 0.0738, 0.1743, 0.4925], ["La", 0.2869, 0.6387, 0.6114], ["Si", 0.5503, 0.6676, 0.6203], ["O", 0.7329, 0.8738, 0.3206], ["O", 0.1715, 0.269, 0.538], ["O", 0.5639, 0.1484, 0.6793], ["O", 0.1286, 0.2323, 0.9241], ["O", 0.351, 0.8081, 0.9788], ["La", 0.4481, 0.6406, 0.0607], ["O", 0.8582, 0.6449, 0.3488], ["O", 0.9258, 0.7412, 0.1458], ["O", 0.6284, 0.5887, 0.7152], ["Si", 0.9729, 0.5309, 0.6383], ["La", 0.3521, 0.1704, 0.5944], ["O", 0.8835, 0.2096, 0.7792], ["Si", 0.9687, 0.7028, 0.2793], ["Si", 0.1852, 0.5529, 0.2066], ["La", 0.8102, 0.2293, 0.3621], ["O", 0.0448, 0.2195, 0.3608], ["Si", 0.8793, 0.2703, 0.6569], ["Si", 0.3736, 0.9209, 0.4846], ["O", 0.7152, 0.6529, 0.1362], ["La", 0.9903, 0.068, 0.8701], ["O", 0.1206, 0.4515, 0.1321], ["O", 0.0216, 0.8184, 0.3329], ["Si", 0.8228, 0.534, 0.434], ["Si", 0.3359, 0.1402, 0.1309], ["O", 0.9023, 0.4227, 0.4094], ["O", 0.9516, 0.3933, 0.6572], ["O", 0.194, 0.7833, 0.7224], ["O", 0.0822, 0.7258, 0.9293], ["Si", 0.6097, 0.2777, 0.647], ["La", 0.4879, 0.4249, 0.3657], ["O", 0.2693, 0.8246, 0.4895], ["Si", 0.2593, 0.2016, 0.8799], ["O", 0.2696, 0.1051, 0.7769], ["La", 0.0578, 0.24, 0.1378], ["O", 0.4514, 0.741, 0.6913], ["Si", 0.3173, 0.4543, 0.8333], ["La", 0.7151, 0.436, 0.1047], ["O", 0.5952, 0.5197, 0.9362], ["La", 0.62, 0.6977, 0.3331], ["La", 0.6113, 0.9581, 0.614], ["La", 0.5144, 0.9553, 0.2382], ["O", 0.8924, 0.0321, 0.3491], ["O", 0.3598, 0.047, 0.4223], ["O", 0.8198, 0.9865, 0.9426], ["O", 0.2371, 0.6592, 0.1346], ["La", 0.0797, 0.5281, 0.9351], ["O", 0.9831, 0.8608, 0.7505], ["O", 0.9646, 0.5999, 0.7584], ["Si", 0.5715, 0.4899, 0.8035], ["O", 0.2093, 0.5076, 0.7595], ["O", 0.6672, 0.8763, 0.8042], ["O", 0.6385, 0.9009, 0.049], ["O", 0.6257, 0.302, 0.2722], ["La", 0.8435, 0.9708, 0.154], ["O", 0.0839, 0.5623, 0.5564], ["O", 0.1215, 0.0486, 0.5266], ["O", 0.7473, 0.2831, 0.5993], ["O", 0.535, 0.5248, 0.2124], ["O", 0.8475, 0.8854, 0.5335], ["O", 0.6836, 0.0962, 0.2041], ["O", 0.2495, 0.2265, 0.194], ["Si", 0.097, 0.8143, 0.8216], ["O", 0.4331, 0.5032, 0.7664], ["O", 0.5162, 0.3183, 0.548], ["O", 0.8682, 0.2936, 0.1823], ["O", 0.498, 0.8696, 0.439], ["O", 0.8816, 0.5541, 0.013]]}, "structure_after_r2scan": {"lattice_angstrom": [[11.19, 0.061, -0.355], [0.061, 12.096, -0.134], [-0.355, -0.134, 11.208]], "sites_fractional": [["O", 0.4483, 0.7953, 0.2028], ["La", 0.3741, 0.9004, 0.8161], ["La", 0.2519, 0.8397, 0.105], ["O", 0.9626, 0.2106, 0.5544], ["O", 0.4733, 0.6043, 0.5169], ["O", 0.6352, 0.2701, 0.0383], ["O", 0.3002, 0.3107, 0.7959], ["La", 0.8194, 0.727, 0.7329], ["O", 0.6719, 0.5275, 0.4126], ["O", 0.6278, 0.3604, 0.7493], ["Si", 0.7887, 0.9587, 0.4236], ["O", 0.1675, 0.9294, 0.8941], ["O", 0.0631, 0.6154, 0.2761], ["O", 0.2627, 0.5212, 0.3476], ["O", 0.6532, 0.7474, 0.5971], ["La", 0.0598, 0.896, 0.5295], ["O", 0.7581, 0.7539, 0.9443], ["O", 0.3145, 0.4808, 0.9603], ["Si", 0.6967, 0.8863, 0.9441], ["O", 0.4847, 0.1673, 0.186], ["O", 0.3451, 0.0118, 0.1185], ["La", 0.0891, 0.4121, 0.389], ["O", 0.3594, 0.1884, 0.9846], ["O", 0.9964, 0.0659, 0.0764], ["Si", 0.803, 0.6732, 0.0576], ["O", 0.683, 0.0486, 0.451], ["O", 0.8505, 0.5753, 0.5751], ["O", 0.409, 0.9608, 0.6189], ["Si", 0.6165, 0.2163, 0.1623], ["Si", 0.0865, 0.184, 0.4854], ["La", 0.2735, 0.6386, 0.5998], ["Si", 0.5462, 0.6661, 0.6305], ["O", 0.7299, 0.8753, 0.3193], ["O", 0.1883, 0.2772, 0.5187], ["O", 0.5752, 0.149, 0.6728], ["O", 0.1313, 0.2068, 0.9147], ["O", 0.3611, 0.7769, 0.9609], ["La", 0.458, 0.6219, 0.0456], ["O", 0.8509, 0.6424, 0.3535], ["O", 0.8972, 0.7451, 0.1521], ["O", 0.6263, 0.58, 0.719], ["Si", 0.9732, 0.5199, 0.645], ["La", 0.3567, 0.1581, 0.5859], ["O", 0.8857, 0.1987, 0.7737], ["Si", 0.9552, 0.7053, 0.2852], ["Si", 0.1883, 0.5587, 0.2244], ["La", 0.8175, 0.2264, 0.3606], ["O", 0.0404, 0.2134, 0.3491], ["Si", 0.8861, 0.2707, 0.6589], ["Si", 0.3761, 0.9116, 0.4802], ["O", 0.6893, 0.6406, 0.1294], ["La", 0.9859, 0.0549, 0.8717], ["O", 0.1305, 0.4485, 0.1582], ["O", 0.0055, 0.8153, 0.3485], ["Si", 0.8122, 0.5377, 0.4356], ["Si", 0.3507, 0.1462, 0.12], ["O", 0.8838, 0.4256, 0.4084], ["O", 0.9444, 0.3934, 0.6787], ["O", 0.1915, 0.7852, 0.7172], ["O", 0.0895, 0.7382, 0.9348], ["Si", 0.6152, 0.2714, 0.6375], ["La", 0.4847, 0.4335, 0.3725], ["O", 0.2632, 0.8283, 0.4815], ["Si", 0.2656, 0.1993, 0.8687], ["O", 0.2915, 0.1003, 0.7737], ["La", 0.0651, 0.2436, 0.1229], ["O", 0.441, 0.727, 0.7012], ["Si", 0.312, 0.4439, 0.8218], ["La", 0.7332, 0.4277, 0.1005], ["O", 0.5978, 0.5016, 0.9334], ["La", 0.596, 0.7055, 0.3323], ["La", 0.6249, 0.9613, 0.6232], ["La", 0.5292, 0.972, 0.2549], ["O", 0.8982, 0.0258, 0.3712], ["O", 0.3658, 0.0261, 0.4066], ["O", 0.8161, 0.9581, 0.9311], ["O", 0.2392, 0.6398, 0.1302], ["La", 0.0978, 0.5535, 0.9489], ["O", 0.9826, 0.8602, 0.7524], ["O", 0.9742, 0.5971, 0.7639], ["Si", 0.5736, 0.4773, 0.7942], ["O", 0.203, 0.5152, 0.7601], ["O", 0.6069, 0.8914, 0.8263], ["O", 0.649, 0.9101, 0.0733], ["O", 0.6371, 0.3155, 0.2664], ["La", 0.8531, 0.9667, 0.1597], ["O", 0.0763, 0.5378, 0.5525], ["O", 0.1398, 0.0671, 0.5276], ["O", 0.7518, 0.276, 0.5856], ["O", 0.4973, 0.5511, 0.2288], ["O", 0.8328, 0.9002, 0.5495], ["O", 0.7068, 0.1147, 0.2037], ["O", 0.2566, 0.2118, 0.1954], ["Si", 0.107, 0.8206, 0.826], ["O", 0.4298, 0.4821, 0.7534], ["O", 0.5113, 0.308, 0.538], ["O", 0.8832, 0.3141, 0.1805], ["O", 0.5042, 0.859, 0.4441], ["O", 0.8762, 0.5667, 0.0119]]}, "run_times": ["r²SCAN and HSE06 on the channel's crystal in our DFT code (8 atoms): 40 s on 16 vCPUs (AMD EPYC).", "melt, quench and vibrations of the glass with PET-MAD, 6 runs (99 atoms): 2,179 to 2,580 s each on 4 vCPUs (AMD EPYC).", "r²SCAN relaxation of the glass in our DFT code, 6 runs (99 atoms): 121 to 336 s each on 16 vCPUs (AMD EPYC, Intel Xeon).", "levels of the glass in our DFT code, once with HSE06 and twice with dielectric-dependent PBE0, 6 runs (99 atoms): 197 to 767 s each on 16 vCPUs (AMD EPYC, Intel Xeon).", "melt and quench of the insulator on the channel with PET-MAD, 10 runs (225 atoms): 513 to 2,473 s each on 16 vCPUs (AMD EPYC, Intel Xeon).", "r²SCAN relaxation of the stack in our DFT code, 10 runs (225 atoms): 178 to 400 s each on 16 vCPUs (AMD EPYC, Intel Xeon)."]}